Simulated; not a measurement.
{"formula": "Zn2GaCr3Te8", "space_group": "R-3m", "property": "band gap", "method": {"name": "HSE06, without phonons or spin–orbit coupling", "program": "dft", "known_error": "In our tests on 44 magnetic insulators of 3d metals, HSE06 missed the measured gap, mostly an edge of absorption, by 0.7 eV on average, and was usually too wide."}, "notes": ["Whether the gap is direct is judged in the zone of the magnetic cell, which is twice as large as the crystal's primitive cell and folds its bands.", "Spin–orbit coupling, which is left out, may narrow or close this gap.", "In our tests on 257 tellurides, it took 0.2 eV off the gap in the median, and up to 0.6.", "HSE06 can open a false gap in a magnetic chalcogenide, pnictide or intermetallic compound of V, Cr, Fe, Co or Ni that is really a metal, or make a real gap far too wide: in one of our tests three times the measured one.", "HSE06 with spin–orbit coupling isn't set up here for magnets.", "The remaining notes are on the crystal's structure and ground state.", "The ground state's band edges weren't searched for again with spin–orbit coupling, so its gap with that may be too wide. The ground state's two gaps alone don't show whether spin–orbit coupling has inverted the bands.", "r²SCAN+rVV10 can give a metal moments that are too large, or that the real one lacks, and can choose the wrong order."], "caution": "The crystal's structure or ground state is in some doubt; see the notes after the results.", "values": {"band_gap_eV": 0.09, "gap_type": "direct", "least_direct_gap_eV": 0.09, "band_gap_with_spin_orbit_eV": null}, "structure": {"cell": {"a": 8.078, "c": 19.641}, "sites": [["Zn", "6c", 0, 0, 0.377], ["Ga", "3a", 0, 0, 0], ["Cr", "9d", 0.5, 0, 0.5], ["Te", "6c", 0, 0, 0.2417], ["Te", "18h", 0.156, 0.844, 0.0884]], "relaxed_in": "r²SCAN+rVV10", "starting_structure": "a calculated one, made by putting other elements into a structure from the Materials Project or the Crystallography Open Database and relaxing it with the learned potential PET-OMat"}, "ground_state": {"method": "r²SCAN+rVV10", "program": "dft", "energy_above_hull_meV_per_atom": 37, "band_gap_eV": 0.0, "band_gap_with_spin_orbit_eV": 0.09, "magnetic_order": "antiferromagnetic"}, "notes_on_the_results": {"notes": ["The remaining notes are on the crystal's structure and ground state.", "The ground state's bands, in r²SCAN+rVV10, touch or overlap only slightly, and that functional can close a real gap."]}, "run_times": {"this_property": ["HSE06 single point with band energies, 5 runs (28 atoms, 16 k-points, spin-polarised): from 6.3 min (bands at 2 k-points) to 8.7 min (bands at 3 k-points) on 32 vCPUs (AMD EPYC), summing to 40 min.", "PBEsol+U single point, 6 runs (28 atoms, 4 k-points, spin-polarised): 12 to 36 s each on 4 vCPUs (AMD EPYC), summing to 2.4 min.", "PBEsol+U search for the lowest filling of the orbitals (28 atoms, 4 k-points, spin-polarised, light settings): 18 s on 4 vCPUs (AMD EPYC).", "Together these used 21 vCPU-hours."]}}